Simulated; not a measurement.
{"film": "amorphous SnO₂", "guest": "Al", "charge": "+3", "method": "Plane-wave PAW DFT in our DFT code, at Γ, in fixed periodic cells with one added atom of the guest. Many starts were proposed by a learned potential, and r²SCAN found every structure here, with a cutoff of 330 eV, coarse grids and a held total spin. Energies are single points at those structures, with a free spin and the program's search for lower electronic states, in r²SCAN, r²SCAN+rVV10 and PBEsol at 570 eV, and in HSE06 and DD-PBE0 at 510 eV. (The cutoffs are smooth, and the program's warnings quote their upper ends, 10% higher.) Another method may prefer another site, spin or path than r²SCAN's. DD-PBE0 is PBE0 with 1/ε∞ of exact exchange, here 0.23. A full shell with a wide gap was tested for a magnetic state only in r²SCAN. There is no spin–orbit coupling, and no thermal or zero-point term. A cell's highest filled and lowest empty Kohn–Sham levels are given where they lie at the guest, shifted for its images, which can put them outside the gap.", "cells": "The film is modelled by 6 periodic cells, with no surface, which were chosen from 8 for a low energy and a wide gap. First the learned potential PET-MAD-S 1.6 quenched them from the melt at a median rate of about 60 K/ps, with springs to keep hot anions from pairing. r²SCAN, in an earlier build of our DFT code, then aged each by keeping whichever of over 100 local disturbances lowered it, and r²SCAN+rVV10 relaxed it to zero stress. This record uses 2 of them.", "check_against_measurements": "This film and charge haven't been checked. In the method's main check, which it missed, singly charged ions' barriers in SiO₂ and As₂Se₃ were about a quarter too low. Six looser comparisons were from 56% too low to 31% too high, and four disputed or doubtful measurements were missed by factors of 2 to 9.", "known_errors": "Cells' barriers scatter by a median 21% of their mean. A missed chain leaves a barrier too high, and a missed site too low. Searched twice as hard from another seed, 11 barriers under 2.8 eV moved by a mean of 7% (37% at worst). Higher ones are usually too high: 11 moved by a mean of 12% (39% at worst), mostly downwards. The RPA, at r²SCAN's structures, differed from 113 full shells' barriers by a mean of 4%, and VASP's r²SCAN from 14 barriers by 1%. In cells four times as large, 9 barriers at charge +1 moved by a mean of 1.4%, and 3 other saddles weren't found again. Real films have rarer and deeper traps, and other defects, than a few small cells do.", "film_alone": {"atoms_in_a_cell": {"O": 70, "Sn": 35}, "density_g_per_cm3": 6.86, "r²SCAN_permittivity_at_Γ_as_a_median_of_three_cells": {"static": 14.66, "optical": 4.26}, "gap_at_Γ_eV": {"r²SCAN": 1.22, "r²SCAN+rVV10": 1.19, "PBEsol": 0.62, "HSE06": 2.26, "DD-PBE0": 2.8}}, "definitions": "A cell's barrier is the highest top on the lowest chain of hops found that takes the guest from its lowest site to a site at least 10 Å away, and counts from the lowest site. The search, in r²SCAN, pulled the guest from the low sites in many directions, ran elastic bands between some of them, converged the saddles that mattered, and relaxed to both sides of each. The other methods were run only at the first site and r²SCAN's one or two highest tops, so they can miss their own highest. It's that atom's own barrier, with no field and no other defect. The charge is the whole cell's, and the barrier has no correction for its images. The film's strain energy is that of its atoms as they stand, with the guest taken away, over the untouched film. Its lasting change compares the last site with the first, each emptied and relaxed. Two of the film's atoms count as bonded up to 0.33 Å over their covalent radii's sum, unless both are Si, Ge, B or P and they share two or more N, O or C neighbours. A bond is listed as broken or made only if their distance also changes by over 0.5 Å, and a metal's contacts with metals, Si or Ge aren't listed.", "this_charge's_mean_energy_over_the_stablest_at_mid-gap_eV": {"r²SCAN": 0.0, "HSE06": 0.0}, "methods_spread_percent_of_r²SCAN's": 9, "methods_agree_on_the_cells'_order": true, "rates": {"about": "log₁₀ of the rate a second of such a move, from each method's mean barrier, with an assumed prefactor of 10¹³ a second, no field, and the film and the charge unchanged. An error of 0.2 eV is 1.5 powers of ten at 400 °C.", "100 °C": {"r²SCAN": -30.8, "r²SCAN+rVV10": -31.2, "PBEsol": -28.6, "HSE06": -27.1, "DD-PBE0": -27.7, "r²SCAN's_slowest_and_fastest_cells": [-39.6, -22.0]}, "400 °C": {"r²SCAN": -11.3, "r²SCAN+rVV10": -11.5, "PBEsol": -10.1, "HSE06": -9.2, "DD-PBE0": -9.5, "r²SCAN's_slowest_and_fastest_cells": [-16.1, -6.4]}}, "by_cell": {"cell 1": {"search": "4 paths that a learned potential proposed, 195 pulls and 11 bands met 147 sites and 29 converged saddles, in 8,500 force calls, of which the last 3,801 gained little or nothing.", "r²SCAN": {"lowest_site": {"film's_bonds_changed": {"broken": {"Sn–O": 1}}, "neighbours_Å": "O 1.80, O 1.80, O 1.86, O 1.87, O 2.00", "guest's_Bader_charge_e": 2.59, "cell's_moment_μB": 0, "film's_strain_energy_eV": 4.45, "atoms_within_3.6_Å_of_the_guest_xyz": "O -1.10 0.13 1.42; O 0.72 1.58 0.48; O 0.80 -1.67 0.20; O -1.25 -0.06 -1.39; O 1.28 0.37 -1.49; O 2.17 -0.48 2.03; Sn -0.30 0.94 -2.85; Sn -0.59 2.36 1.78; Sn 2.36 -1.37 -1.32; Sn 2.59 1.81 -0.48; Sn -2.75 -0.93 1.63; O -1.92 2.78 0.31; O 3.54 -0.01 -0.25; Sn 1.48 -2.28 2.31"}, "highest_top": {"distance_from_the_lowest_site_Å": 6.9, "film's_bonds_changed_since_then": {"broken": {"Sn–O": 7}, "made": {"Sn–O": 3}}, "neighbours_Å": "O 1.77, O 1.77, O 1.78, O 1.79", "guest's_Bader_charge_e": 2.57, "cell's_moment_μB": 0, "film's_strain_energy_eV": 5.88, "atoms_within_3.6_Å_of_the_guest_xyz": "O -1.72 0.26 0.33; O -0.05 0.28 -1.75; O 1.37 -1.14 0.12; O 0.55 1.09 1.31; Sn -1.32 2.03 1.27; Sn 1.62 -1.02 -1.95; O -0.97 -2.42 0.85; Sn 1.61 -0.32 2.35; O 2.73 1.15 -0.43; O -0.66 2.95 -0.47; Sn -2.65 -1.55 0.43; O -0.10 -1.02 3.02; O -0.04 -2.03 -2.67; Sn -1.56 -0.64 -2.98; O -2.89 -1.24 -1.54"}, "hops": [{"top_eV": 1.9, "neighbours_at_the_top_Å": "O 1.70, O 1.71, O 1.73", "next_site_eV": 0.4, "neighbours_there_Å": "O 1.77, O 1.80, O 1.84, O 1.98, O 2.00", "guest_moves_Å": 2.8, "film's_largest_move_Å": 1.1, "lesser_sites_passed": 5}, {"top_eV": 2.28, "neighbours_at_the_top_Å": "O 1.80, O 1.85, O 1.87, O 1.88, O 2.17", "next_site_eV": 0.55, "neighbours_there_Å": "O 1.80, O 1.81, O 1.84, O 1.87, O 1.90", "guest_moves_Å": 3.4, "film's_largest_move_Å": 1.2, "lesser_sites_passed": 5}, {"top_eV": 2.59, "neighbours_at_the_top_Å": "O 1.77, O 1.77, O 1.78, O 1.79", "next_site_eV": 0.99, "neighbours_there_Å": "O 1.75, O 1.78, O 1.84, O 1.84, O 2.46", "guest_moves_Å": 3.5, "film's_largest_move_Å": 1.9, "lesser_sites_passed": 7}, {"top_eV": 2.03, "neighbours_at_the_top_Å": "O 1.69, O 1.81, O 1.93, O 2.22, O 2.39", "next_site_eV": 1.06, "neighbours_there_Å": "O 1.69, O 1.83, O 1.83, O 1.85", "guest_moves_Å": 2.4, "film's_largest_move_Å": 1.6, "lesser_sites_passed": 1}, {"top_eV": 2.09, "neighbours_at_the_top_Å": "O 1.70, O 1.79, O 1.81, O 1.89", "next_site_eV": 0.54, "neighbours_there_Å": "O 1.74, O 1.82, O 1.83, O 1.87, O 2.01", "guest_moves_Å": 2.1, "film's_largest_move_Å": 1.4, "lesser_sites_passed": 1}, {"top_eV": 2.1, "neighbours_at_the_top_Å": "O 1.70, O 1.78, O 1.80, O 1.94", "next_site_eV": 1.46, "neighbours_there_Å": "O 1.77, O 1.82, O 1.84, O 1.86, O 1.86", "guest_moves_Å": 1.9, "film's_largest_move_Å": 1.4, "lesser_sites_passed": 1}], "film's_bonds_changed_at_the_end": {"broken": {"Sn–O": 7}, "made": {"Sn–O": 6}}, "lasting_change_in_the_film_eV": 0.0}}, "cell 2": {"search": "11 paths that a learned potential proposed, 1048 pulls and 29 bands met 678 sites and 95 converged saddles, in 49,272 force calls, of which the last 3,751 gained little or nothing. It had gone on from a lower site that was found after it first ended.", "r²SCAN": {"lowest_site": {"film's_bonds_changed": {"broken": {"Sn–O": 36}, "made": {"Sn–O": 35}}, "neighbours_Å": "O 1.82, O 1.83, O 1.85, O 1.87", "guest's_Bader_charge_e": 2.59, "cell's_moment_μB": 0, "film's_strain_energy_eV": 2.71, "atoms_within_3.6_Å_of_the_guest_xyz": "O -0.63 -0.04 -1.70; O -1.12 -0.91 1.13; O 0.66 1.26 1.18; O 1.29 -1.23 0.57; O 2.21 -0.10 -1.38; Sn 2.22 0.11 1.99; O -1.96 2.27 0.47; O 0.11 2.69 -1.59; O -1.68 -2.49 -1.02; Sn -0.06 -2.51 1.99; Sn 2.63 -1.92 -0.81; Sn -2.82 -1.82 0.60; Sn -0.62 1.56 -3.02"}, "highest_top": {"distance_from_the_lowest_site_Å": 9.6, "film's_bonds_changed_since_then": {"broken": {"Sn–O": 8}, "made": {"Sn–O": 8}}, "neighbours_Å": "O 1.83, O 1.83, O 1.86, O 1.90, O 2.01", "guest's_Bader_charge_e": 2.58, "cell's_moment_μB": 0, "film's_strain_energy_eV": 4.97, "atoms_within_3.6_Å_of_the_guest_xyz": "O -0.16 -1.23 -1.34; O 0.21 1.36 1.22; O 1.37 0.96 -0.82; O 0.24 -1.29 1.37; O -1.63 0.76 -0.90; Sn 2.26 1.48 1.03; Sn -0.91 0.12 -2.80; Sn -1.22 -0.54 2.63; O -2.49 -1.29 1.20; O 2.44 -1.85 -0.61; O -2.15 1.24 2.24; Sn -1.29 -2.93 -1.09; Sn 0.93 2.92 -1.54; O -0.32 2.05 -2.85; Sn 2.00 -1.65 -2.49"}, "hops": [{"top_eV": 2.39, "neighbours_at_the_top_Å": "O 1.77, O 1.78, O 1.90, O 1.90", "next_site_eV": 0.44, "neighbours_there_Å": "O 1.75, O 1.79, O 1.79, O 1.83", "guest_moves_Å": 3.0, "film's_largest_move_Å": 3.1, "lesser_sites_passed": 5}, {"top_eV": 3.05, "neighbours_at_the_top_Å": "O 1.81, O 1.84, O 1.84, O 2.03, O 2.18, O 2.24", "next_site_eV": 2.49, "neighbours_there_Å": "O 1.78, O 1.82, O 1.84, O 1.85, O 1.98", "guest_moves_Å": 3.0, "film's_largest_move_Å": 0.7, "lesser_sites_passed": 2}, {"top_eV": 3.27, "neighbours_at_the_top_Å": "O 1.77, O 1.82, O 1.83, O 1.90, O 2.30", "next_site_eV": 2.86, "neighbours_there_Å": "O 1.80, O 1.84, O 1.86, O 1.87, O 1.91", "guest_moves_Å": 1.0, "film's_largest_move_Å": 0.8}, {"top_eV": 3.3, "top_is": "the highest point of a pull or a band, as no saddle converged", "neighbours_at_the_top_Å": "O 1.84, O 1.85, O 1.87, O 1.90, O 2.12, O 2.24", "next_site_eV": 2.57, "neighbours_there_Å": "O 1.81, O 1.83, O 1.85, O 1.88, O 1.92", "guest_moves_Å": 0.1, "film's_largest_move_Å": 0.7}, {"top_eV": 3.61, "neighbours_at_the_top_Å": "O 1.73, O 1.82, O 1.82, O 1.86, O 2.38", "next_site_eV": 1.81, "neighbours_there_Å": "O 1.80, O 1.83, O 1.83, O 1.86, O 1.88", "guest_moves_Å": 2.9, "film's_largest_move_Å": 0.7, "lesser_sites_passed": 1}, {"neighbours_at_the_top_Å": "O 1.83, O 1.83, O 1.86, O 1.90, O 2.01", "next_site_eV": 2.77, "neighbours_there_Å": "O 1.81, O 1.84, O 1.85, O 1.90, O 1.95", "guest_moves_Å": 2.5, "film's_largest_move_Å": 1.6, "lesser_sites_passed": 1}], "film's_bonds_changed_at_the_end": {"broken": {"Sn–O": 10}, "made": {"Sn–O": 10}}, "lasting_change_in_the_film_eV": 1.21}}}, "doubts": ["Some of these results are doubtful; see the notes after them."], "notes_on_the_results": {"doubts": ["At the highest top in cell 2, in PBEsol, an electron lies in the film, away from the guest.", "In cell 2 the guest leaves the film damaged, so a lower way probably exists, which may be a collective one."]}, "run_times": ["further relaxations at one charge, in r²SCAN at the searches' cutoff, in our DFT code, 2 runs (106 atoms): 1,370 to 1,428 s each on 8 vCPUs (AMD EPYC).", "a stretch of the search for hops, in r²SCAN at the searches' cutoff, in our DFT code, 9 runs (106 atoms): 4 to 7,361 s each on 8 vCPUs (AMD EPYC).", "searches for saddles and their ends with a learned potential, and not DFT, 6 runs (106 atoms): 380 to 766 s each on one shared H100.", "saddles from proposed paths, in r²SCAN at the searches' cutoff, in our DFT code, 2 runs (106 atoms): 2,776 to 2,796 s each on 8 vCPUs (AMD EPYC, Intel Xeon).", "bands that could complete a lower chain, in r²SCAN at the searches' cutoff, in our DFT code, 2 runs (106 atoms): 30 to 47 s each on one H100.", "single points in r²SCAN, with the search for lower states, in our DFT code, 8 runs (105 to 106 atoms): 59 to 710 s each on 8 vCPUs (AMD EPYC, AMD EPYC 9755, Intel Xeon).", "single points in r²SCAN, then r²SCAN+rVV10, then PBEsol, with the search for lower states, in our DFT code, 4 runs (106 atoms): 174 to 236 s each on 8 vCPUs (AMD EPYC, AMD EPYC 9755, Intel Xeon).", "single points in HSE06, then DD-PBE0, with the search for lower states, in our DFT code, 2 runs (106 atoms): 24 to 26 s each on one H200.", "relaxations of the film with the guest taken out, in r²SCAN at the searches' cutoff, in our DFT code, 3 runs (105 atoms): 270 to 527 s each on 4 vCPUs (AMD EPYC, AMD EPYC 9755).", "a stretch of the search for hops, in r²SCAN at the searches' cutoff, in our DFT code, 3 runs (106 atoms): 345 to 2,568 s each on one H100.", "saddles from proposed paths, in r²SCAN at the searches' cutoff, in our DFT code (106 atoms): 162 s on one H100.", "single points in HSE06, then DD-PBE0, with the search for lower states, in our DFT code, 2 runs (106 atoms): 30 s each on one H100."]}